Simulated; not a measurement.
{"formula": "Hf5Te4", "space_group": "I4/m", "property": "dilute substitutional solute", "of": {"solute": "Cu"}, "method": {"name": "r²SCAN supercell, relaxed in a fixed cell and corrected for its strain", "program": "dft", "known_error": "In pure non-magnetic metals, plain r²SCAN missed 22 measured heats of solution by 0.13 eV on average and up to 0.5, 32 changes of volume by 0.6 Å³ and up to 3.8, with transition metals' the worst, and 18 bindings with a vacancy by 0.07 eV and up to 0.2, and all three heats at saturation were 0.3 to 0.7 eV too high; no compound was checked."}, "notes": ["One atom of Cu took the place of one of Hf or Te in a supercell of 54 atoms that repeats every 10.7 Å, and the atoms were relaxed in the fixed cell. Each of three unlike sites was calculated.", "An element's sites are numbered in the order in which the structure lists them.", "The values leave out spin–orbit coupling."], "structure": {"cell": {"a": 10.708, "c": 3.802}, "sites": [["Hf", "2a", 0, 0, 0], ["Hf", "8h", 0.3106, 0.3691, 0], ["Te", "8h", 0.0524, 0.2836, 0]], "relaxed_in": "r²SCAN", "starting_structure": "a calculated one from the Materials Project"}, "values": {"replaces": "Hf", "site": ["Hf", "2a", 0, 0, 0], "heat_of_solution_from_its_element_eV": 0.73, "chemical_potential_of_the_replaced_atom_for_that_heat_from_its_element_eV": -0.25, "heat_of_solution_at_saturation_eV": 0.87, "change_of_volume_Å3_per_solute_atom": -7.6}, "ground_state": {"method": "r²SCAN", "program": "dft", "energy_above_hull_meV_per_atom": 27, "magnetic_order": "none"}, "notes_on_the_results": {"notes": ["Its heat of solution on Hf1 is 0.73 eV, counted from fcc Cu (space group Fm-3m). By these energies the host lies above a mixture of other phases, and so can't grow in equilibrium. The conditions that those would set stand in for its growth, with a chemical potential, counted from the element at 0 K, of −0.25 eV for Hf. The heat would be 1.16 eV on Hf2 and 1.62 eV on Te. At saturation the heat on Hf1 is 0.87 eV, with chemical potentials, counted from the elements at 0 K, of −0.15 eV for Cu and −0.25 eV for Hf, in equilibrium with solid Hf₃Te₂ from the Materials Project, solid HfTe₂ from the Materials Project and solid Hf₇Cu₁₀ from the Materials Project. The higher the heat at saturation, the less dissolves. The host lies 27 meV per atom above its competing phases of other formulas, and is taken as level with them for the chemical potentials, which is a convention: setting them by the host and some of those phases could move a heat by many times that much.", "With the Cu on Hf1, relaxing moves the nearest atoms: 4 Te by 0.14 Å outwards; 8 Hf by 0.13 Å inwards. The Cu stays on the site, and as nearest neighbours has 8 Hf at 2.98 Å and 4 Te at 3.23 Å. By the cell's stress and the host's bulk modulus, each atom of Cu would shrink the crystal by 7.6 Å³, or 31% of a mean atom's volume. The Cu has next to no moment.", "On Hf2 the Cu would change the volume by +3.5 Å³, ends 0.77 Å off the site, and has 4 Hf at 2.65 to 2.96 Å and 4 Te at 2.83 to 2.91 Å. On Te it would change the volume by −4.1 Å³, and has 6 Hf at 2.60 to 2.89 Å.", "No site between the atoms was calculated. Each cell was relaxed again after the Cu had been pushed 0.3 Å off its place, so that no symmetry could hold it. That gained no more than 0.02 eV. A lower form may still have been missed. Zero-point motion and the entropy of vibrations are left out."]}, "run_times": {"this_property": ["Choice of a supercell: 3 s on 16 vCPUs (AMD EPYC).", "r²SCAN single point (9 atoms, 648 k-points): 7 s on 16 vCPUs (AMD EPYC).", "r²SCAN single point, 8 runs: from 13 s (9 atoms, 648 k-points) to 4.3 min (54 atoms, 108 k-points) on 16 vCPUs (AMD EPYC), summing to 18 min.", "r²SCAN relaxation in a fixed cell, 9 runs (54 atoms, 3×3×3 k-mesh): from 54 s (5 steps) to 5.6 min (6 steps) on 16 vCPUs (AMD EPYC), summing to 26 min.", "Together these used 12 vCPU-hours.", "Its runs, timed or not, include those on the perfect crystal, but not any shared ones behind its elements' energies and its competing phases."]}}